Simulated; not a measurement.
{"formula": "Li3NbO4", "space_group": "Pmn2_1", "property": "electronic permittivity and Born charges", "method": {"name": "HSE06 perturbation theory, with the ions held, on the structure from r²SCAN", "program": "dft", "known_error": "In our tests of HSE06 on 19 crystals without moments, the electronic permittivity was typically 2% from the measured one, and at worst 35% too low."}, "notes": ["The indices and the reflectance, at normal incidence, hold well below the gap and above the vibrations, and the polarisability is by Clausius and Mossotti's relation. A single permittivity is a mean over directions, and the single index and the reflectance follow from the mean electronic permittivity. The principal indices are listed lowest first, and the birefringence is their spread.", "Tensors have x along a and y in the plane of a and b, and a Born tensor is that of the atom at its site's listed position, with a row for each direction of the field. An element's sites are numbered in the structure's order.", "The structure's stability wasn't tested in HSE06.", "The remaining notes are on the crystal's structure and ground state.", "In a wide-gap oxide of Ti, V, Nb, Ta, Mo or W, the gap in r²SCAN is typically 0 to 15% below the measured edge of absorption, by our tests."], "structure": {"cell": {"a": 6.506, "b": 5.604, "c": 4.895}, "sites": [["Li", "2a", 0, 0.1857, 0], ["Li", "4b", 0.2459, 0.3394, 0.4987], ["Nb", "2a", 0, 0.8365, 0.5058], ["O", "2a", 0, 0.1538, 0.3986], ["O", "2a", 0, 0.8344, 0.8854], ["O", "4b", 0.2355, 0.6757, 0.3977]], "relaxed_in": "r²SCAN", "starting_structure": "a calculated one from the Open Quantum Materials Database"}, "values": {"electronic_permittivity": 2.99, "refractive_index": 1.73, "principal_refractive_indices": [1.701, 1.724, 1.758], "birefringence": 0.056, "reflectance_below_the_gap": 0.071, "electronic_polarisability_Å3_per_formula_unit": 8.48, "electronic_permittivity_tensor": [[2.97, 0, 0], [0, 2.89, 0], [0, 0, 3.09]], "born_charges_e": [{"site": "Li1", "mean": 1.08, "tensor": [[1.29, 0, 0], [0, 0.86, -0.06], [0, 0.22, 1.08]]}, {"site": "Li2", "mean": 1.08, "tensor": [[0.96, -0.14, 0.14], [0.15, 1.22, -0.03], [-0.17, 0.12, 1.07]]}, {"site": "Nb", "mean": 4.01, "tensor": [[4.0, 0, 0], [0, 3.63, 0.04], [0, -0.05, 4.39]]}, {"site": "O1", "mean": -1.76, "tensor": [[-1.24, 0, 0], [0, -2.59, 0.43], [0, 0.45, -1.44]]}, {"site": "O2", "mean": -1.83, "tensor": [[-1.19, 0, 0], [0, -1.03, -0.01], [0, 0.01, -3.28]]}, {"site": "O3", "mean": -1.83, "tensor": [[-2.39, 0.79, 0.44], [0.54, -1.66, -0.22], [0.46, -0.2, -1.45]]}]}, "ground_state": {"method": "r²SCAN", "program": "dft", "energy_above_hull_meV_per_atom": 21, "magnetic_order": "none"}, "notes_on_the_results": {"notes": ["The remaining notes are on the crystal's structure and ground state.", "The crystal lies 21 meV per atom above another structure of this formula, a measured one (COD 2009724) in space group I-43m."]}, "run_times": {"this_property": ["HSE06 single point (16 atoms, 3×3×3 k-mesh): 10 s on 16 vCPUs (AMD EPYC).", "HSE06 DFPT permittivity and Born charges with their ground state (16 atoms, 3×3×3 k-mesh, further k-points of its own for the field's response): 40 s on 16 vCPUs (AMD EPYC).", "Together these used 13 vCPU-minutes."]}}